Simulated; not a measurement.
{"formula": "ScCuZn3", "space_group": "P2_1/m", "property": "plasma frequency and Fermi velocity", "method": {"name": "r²SCAN", "program": "The DFT code and BoltzTraP2 26.3.1", "known_error": "In our tests on 28 metals, its plasma frequencies missed the measured ones by 13% in the median and were mostly too high, most of all in the magnets Fe and FeSn, at 1.7 and 2.6 times the measured."}, "notes": ["BoltzTraP2 interpolated the bands from 1021 irreducible k-points. The sums over the Fermi surface are at 300 K, without spin–orbit coupling. The plasma frequency is Drude's, unscreened. All electrons are taken to have one mean free path λ, which isn't calculated. Correlations that make electrons heavier are left out."], "caution": "The crystal's structure or ground state is in some doubt; see the notes after the results.", "values": {"plasma_frequency_eV": 4.5, "rms_fermi_velocity_1e5_m_per_s": 5.63, "resistivity_times_mean_free_path_1e-16_ohm_m2": 14.3, "lowest_plasma_frequency_eV": 3.52, "highest_plasma_frequency_eV": 5.16, "resistivity_times_mean_free_path_along_best_axis_1e-16_ohm_m2": 10.9, "resistivity_times_mean_free_path_along_worst_axis_1e-16_ohm_m2": 23.5}, "structure": {"cell": {"a": 6.663, "b": 4.132, "c": 5.822, "beta": 108.15}, "sites": [["Sc", "2e", 0.2097, 0.25, 0.1708], ["Cu", "2e", 0.4431, 0.25, 0.8115], ["Zn", "2e", 0.03, 0.25, 0.6438], ["Zn", "2e", 0.6233, 0.25, 0.4932], ["Zn", "2e", 0.7739, 0.25, 0.1571]], "relaxed_in": "r²SCAN", "starting_structure": "a calculated one from the Alexandria database"}, "ground_state": {"method": "r²SCAN", "program": "dft", "energy_above_hull_meV_per_atom": 57, "magnetic_order": "none"}, "notes_on_the_results": {"notes": ["The plasma frequency is 5.16 eV along b, 4.67 at 7° from c and 3.52 at 7° from the normal to the bc plane, with a root mean square of 4.50. On their own k-mesh, these sums have 0.37 states per eV and atom at the Fermi level.", "The resistivity times λ is 10.9 × 10⁻¹⁶ Ω m² along b, 13.2 at 5° from c and 23.5 at 5° from the normal to the bc plane, with a harmonic mean of 14.3.", "The remaining notes are on the crystal's structure and ground state.", "The crystal's relaxation moved far from the starting structure."]}, "run_times": {"this_property": ["r²SCAN single point with band energies, 5 runs (10 atoms, 294 k-points): from 10 s (bands at 144 k-points) to 23 s (bands at 1,021 k-points) on 16 vCPUs (AMD EPYC), summing to 78 s.", "BoltzTraP2, band interpolation and Boltzmann transport, 3 runs (10 atoms): from 4 s (7 bands, 144 irreducible k-points) to 9 s (8 bands, 1,021 irreducible k-points) on 4 vCPUs (AMD EPYC), summing to 18 s.", "Together these used 22 vCPU-minutes."]}}